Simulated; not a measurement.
{"formula": "PdF4", "space_group": "P2_12_12_1", "property": "relaxed structure and formation energy", "method": {"name": "r²SCAN", "program": "dft", "known_error": "On oxides and halides in our tests, it missed measured formation enthalpies by 0.07 eV per atom and volumes by 1% on average. Its competing phases and elements may have used any of our builds. Put on one zero, their energies agreed within 0.13 meV per atom in nine of ten, but about one magnetic run in fifty ended in another state."}, "notes": ["The hull is built from a list of measured and predicted phases of these elements, in the same method. Most of those were relaxed by a learned potential and then loosely by DFT, which in a few left the potential's cell as it was.", "In our tests the cohesive energies of 22 transition metals missed by 0.4 eV per atom on average, and a compound carries its elements' errors in proportion.", "A label such as F1 counts that element's sites, in the structure's order.", "The formation energy is relative to fcc Pd (ferromagnetic in r²SCAN, unlike the real metal; the moments lower that metal by about 10 meV per Pd atom) and F₂ molecules."], "caution": "Some of these results are doubtful; see the notes after them.", "structure": {"cell": {"a": 4.908, "b": 5.461, "c": 9.118}, "sites": [["Pd", "4a", 0.1587, 0.1314, 0.121], ["F", "4a", 0.031, 0.8717, 0.7352], ["F", "4a", 0.0158, 0.8425, 0.2219], ["F", "4a", 0.1822, 0.0839, 0.4911], ["F", "4a", 0.1811, 0.608, 0.5068]], "relaxed_in": "r²SCAN", "before_relaxation": {"source": "a calculated one from the Open Quantum Materials Database", "space_group": "P2_12_12_1", "cell": {"a": 4.814, "b": 5.258, "c": 8.879}, "sites": [["Pd", "4a", 0.1664, 0.1248, 0.12], ["F", "4a", 0.0109, 0.8704, 0.7386], ["F", "4a", 0.0413, 0.8113, 0.2184], ["F", "4a", 0.1632, 0.0898, 0.4795], ["F", "4a", 0.1808, 0.5895, 0.5072]]}}, "values": {"formation_energy_eV_per_atom": -1.315, "energy_above_hull_meV_per_atom": 47, "cohesive_energy_eV_per_atom": 2.84, "band_gap_eV": 1.06, "gap_is_direct": true, "least_direct_gap_eV": 1.06, "density_g_per_cm3": 4.96, "volume_Å3_per_atom": 12.22, "magnetic_order": "none", "dimensions_of_bonding": 3, "is_polar": false, "nearest_neighbours_Å": {"Pd–F": 1.84}, "neighbours": {"Pd": "6 F at 1.84 to 2.04 Å [PdF₆ octahedron, uneven bonds, angles 86 to 98°]", "F1": "1 Pd at 1.84 Å", "F2": "2 Pd at 1.96 and 2.03 Å (160° apart)", "F3": "1 Pd at 1.84 Å", "F4": "2 Pd at 1.93 and 2.04 Å (127° apart)"}, "shortest_distances_of_other_pairs_Å": {"Pd–Pd": 3.55}, "lowest_mixture_of_other_formulas": [{"formula": "PdF5", "space_group": "C2/c", "share_of_atoms": 0.6, "formation_energy_eV_per_atom": -1.109, "structure_is_from": "Alexandria"}, {"formula": "PdF3", "space_group": "R-3", "share_of_atoms": 0.4, "formation_energy_eV_per_atom": -1.483, "structure_is_from": "our own calculations"}], "energy_above_that_mixture_meV_per_atom": -57}, "measured": ["Measured on PdF4 (Fdd2): volume 12.57 Å³/atom (diffraction)."], "notes_on_the_results": {"notes": ["DFT reaches this structure both by itself and after a learned potential has taken the relaxation's first steps. No distortion of lower symmetry was looked for, except any that an order of spins or orbitals brings, so the crystal may be unstable against one.", "Through its 6 F, Pd shares corners with 4 Pd (Pd–F–Pd 127 to 160°).", "The crystal lies 47 meV per atom above another structure of this formula, one from the Materials Project in space group I4_1md. That structure has a formation energy of −1.362 eV per atom and 12.6 Å³ per atom, and is listed with 10 atoms in its primitive cell. On its own mesh of k-points, that structure's gap is 1.3 eV in r²SCAN. The Materials Project or the COD lists a sample in that space group.", "No moments survive from a start with parallel spins.", "The band gap is direct, at Γ.", "In our tests on compounds of Rh, Ir, Pd, Pt or Au with oxygen or a halogen, so narrow a gap in r²SCAN was typically 45 to 65% narrower than HSE06's, which may itself be too wide."]}, "run_times": {"relaxation_and_ground_state": ["The learned potential PET-MAD, first guess at the structure, which DFT may not use (20 atoms): 17 s on 4 vCPUs (Intel Xeon).", "r²SCAN single point, 3 runs (20 atoms): from 40 s (48 k-points, spin-polarised) to 49 s (150 k-points) on 4 vCPUs (Intel Xeon), summing to 2.2 min.", "r²SCAN relaxation (20 atoms, 36 k-points, 7 steps): 16 s on 4 vCPUs (AMD EPYC).", "r²SCAN relaxation (20 atoms, 48 k-points, 7 steps): 13 s on 16 vCPUs (Intel Xeon).", "r²SCAN single point with band energies (20 atoms, 36 k-points, bands at 70 k-points): 19 s on 16 vCPUs (Intel Xeon).", "r²SCAN single point with band energies (20 atoms, 36 k-points, bands at 4 k-points): 17 s on 4 vCPUs (Intel Xeon).", "Together these used 21 vCPU-minutes."]}}